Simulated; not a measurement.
{"molecule": "Mo(OMe)", "what": "How methoxomolybdenum ionises, takes up an electron and breaks into ions, in the gas", "formula": "CH3MoO", "ligands": {"OMe": "methoxo"}, "about": "Each species is calculated as one molecule in vacuum, in its lowest form found. Molecules are chosen to fill series, and some have never been made.", "series": ["The ions of M(OMe), in the gas", "The ions of MoX, in the gas", "The ions of MoOₙ(OMe), in the gas", "The ions of MoCpₙ(OMe), in the gas", "The ions of MoClₙ(OMe), in the gas", "The ions of Mo(OMe)ₙ, in the gas", "Ions by the loss of OMe from M(OMe), in the gas", "Ions by the loss of X from MoX, in the gas", "Ions by the loss of OMe from MoOₙ(OMe), in the gas", "Ions by the loss of OMe from MoCpₙ(OMe), in the gas", "Ions by the loss of OMe from MoClₙ(OMe), in the gas", "Ions by the loss of OMe from Mo(OMe)ₙ, in the gas"], "method": {"program": "PySCF 2.15.1, with density fitting. Our own code converges most of its orbitals, by direct minimisation, moves the atoms, and does some of its sums in a faster order.", "structures": "Relaxed in ωB97X-D3(BJ) and def2-TZVP (def2-SVP on C and H past 12 atoms), with core potentials beyond Kr, and with diffuse s and p functions for an anion. Differences of its forces gave the harmonic vibrations. Hirshfeld's charges and spins rest on spherical, spin-restricted Hartree–Fock atoms in their ground configurations, with fractional fillings.", "search": "A neutral's shapes, conformers and spins were searched with the learned potential OrbMol-v2, and then with DFT. Each ion was relaxed in its likely spins, first in def2-SVP, from the neutral's structure, from forms that the potential proposed and, with up to 8 atoms, from stretched and bent ones. It's the lowest form that any start reached, even if its bonds changed. Other isomers weren't searched for, and may lie lower.", "energies": "Differences of single points on those structures, with all electrons and scalar relativity (X2C), in x2c-TZVPPall with diffuse s, p and d functions (on H, x2c-TZVPall with a diffuse s). Each electronic state is the lowest found in ωB97X-D3(BJ), and the other methods start from it. Open shells are unrestricted, and so is a singlet where that was found to lower it. The main method is ωB97M-V, whose VV10 term is added after convergence, and B2GP-PLYP is a double hybrid. Each species has the spin that is lowest in ωB97M-V, unless all three other functionals put another lower. PBE0, and r²SCAN more so, tend to spread a hole or an extra electron too widely, which makes such ions too stable. An anion counts only if it holds its electron, in ωB97M-V and at its own structure, since the energy of one that doesn't depends on the basis.", "CCSD(T)": "On BHandHLYP's determinant of the same state, in x2c-QZVPPall with diffuse s to f functions (on H, x2c-TZVPPall with diffuse s and p). The empty orbitals are cut to the natural ones with fillings over about 10⁻⁴, and MP2 adds the rest. The valence is correlated, with the outer core of groups 1 to 12 and the filled d shell of groups 13 and 14. It isn't extrapolated to a complete basis.", "shared_terms": "Every method's value includes the same spin–orbit shift, from two-component X2C with Boettger's screening, in a split-valence basis, with 30% exact and 70% non-collinear Slater exchange, whose spin part is scaled where a transition metal's spin would otherwise change. In tests that scaling itself lowered a state by up to 0.14 eV (2% of an ionisation energy), and which states had it isn't recorded. The shift can also miss much of a degenerate level's lowering, which matters most in small radicals of heavy metals. Adiabatic values and thresholds are for 0 K, with the same unscaled zero-point energies. Vertical ones have none. An affinity is positive where the anion lies below the neutral.", "neutrals_whose_search_was_refined_in_PBE0-D3(BJ)_in_dft": ["OCH3"]}, "checks_against_measurements": ["On 24 measured vertical ionisation energies of transition metals' compounds (d⁰ and d¹⁰ halides and oxides, metallocenes and two carbonyls), ωB97M-V is off by a mean of 0.22 eV (2.3%), which passes the limit of 5% that was set beforehand, as do its trends. It had no case like this one, so this counts as unchecked.", "On 23 measured adiabatic ionisation energies of transition metals' compounds (small oxides, carbonyls, Cp compounds and three monofluorides), ωB97M-V is off by a mean of 0.22 eV (2.9%), which passes the limit of 5% that was set beforehand, as do its trends. It had no case like this one, so this counts as unchecked.", "On 36 measured adiabatic electron affinities of transition metals' compounds (mostly oxides and carbonyls, with only two halides), ωB97M-V is off by a mean of 0.20 eV (9.8%), which passes the limit of 12% that was set beforehand, as do its trends. It had no case like this one, so this counts as unchecked.", "On 14 measured vertical detachment energies (two thirds of them of metal halides' closed-shell anions), ωB97M-V is off by a mean of 0.13 eV (2.7%), but that is too few to judge. It gave no value for 1 more. Its mean signed error is -2.0%, and its largest is 0.22 eV. Its differences between related molecules are 17% off, and 5 of the 5 that are clearly not zero have the right sign. The other methods' mean errors are PBE0-D3(BJ) 11.1% on 14, r²SCAN-D4 15.0% on 14, B2GP-PLYP-D3(BJ) 5.4% on 14, CCSD(T) 1.2% on 14.", "On 16 measured thresholds of dissociative ionisation (of halomethanes, three hydrides and three carbonyls), ωB97M-V is off by a mean of 0.25 eV (2.1%), which passes the limit of 3% that was set beforehand, as do its trends. It had no case like this one, so this counts as unchecked.", "Vertical affinities and the other thresholds have no check of their own."], "check_of_the_search": "120 of these molecules, of up to 25 atoms, were drawn at random and calculated again from other starts, with twice the search. Of 63 main-group ones, 59 kept their ionisation energies and adiabatic affinity within 0.05 eV (about 0.5% of an ionisation energy), and in 1 a value changed by over 0.2 eV or only one search found the ion. Of 57 with a transition metal, 54 kept their ionisation energies and adiabatic affinity within 0.05 eV (about 0.5% of an ionisation energy), and in none a value changed by over 0.2 eV or only one search found the ion.", "check_in_a_second_code": "Psi4 1.11 repeated ωB97M-V's single points for 56 small molecules drawn at random, from its own first guess and with no search for the electronic state. Of 99 adiabatic ionisation energies and affinities, 88 agree within 0.02 eV (about 0.2% of an ionisation energy, or 1% of an affinity), and 9 differ by over 0.1 eV. In 8 of those Psi4's total energies are the higher, as they would be if it stopped in a higher state. The median difference is 0.3 meV. ", "doubts": ["Some of these results are doubtful; see the notes after them."], "ionisation": {"vertical_ionisation_energy": {"eV": {"ωB97M-V": 7.23, "PBE0-D3(BJ)": 7.37, "r²SCAN-D4": 7.36, "B2GP-PLYP-D3(BJ)": 7.26, "CCSD(T)": 7.38}, "agreement": "They agree on its sign, and span 0.15 eV (2% of ωB97M-V's).", "of_which_eV": {"spin–orbit": 0.0}}, "adiabatic_ionisation_energy": {"eV": {"ωB97M-V": 7.11, "PBE0-D3(BJ)": 7.17, "r²SCAN-D4": 7.18, "B2GP-PLYP-D3(BJ)": 7.03, "CCSD(T)": 7.1}, "agreement": "They agree on its sign, and span 0.15 eV (2% of ωB97M-V's).", "of_which_eV": {"zero-point": 0.0, "spin–orbit": 0.0}}, "the_ion's_relaxation_from_the_neutral's_structure_in_ωB97M-V_eV": -0.13, "the_orbital_that_is_emptied_in_ωB97M-V": {"percent_on": {"Mo 5s": 61, "Mo 4d": 26, "O 2p": 6, "beyond the free atoms' filled and partly filled shells": 7}, "rms_radius_Å": 1.8, "without_that_electron_it_is_a": "quintet"}}, "attachment": {"vertical_electron_affinity": {"eV": {"ωB97M-V": 0.68, "PBE0-D3(BJ)": 0.44, "r²SCAN-D4": 0.42, "B2GP-PLYP-D3(BJ)": 0.56, "CCSD(T)": 0.74}, "agreement": "They agree on its sign, and span 0.32 eV (47% of ωB97M-V's).", "of_which_eV": {"spin–orbit": 0.0}}, "adiabatic_electron_affinity": {"eV": {"ωB97M-V": 0.74, "PBE0-D3(BJ)": 0.5, "r²SCAN-D4": 0.48, "B2GP-PLYP-D3(BJ)": 0.62, "CCSD(T)": 0.8}, "agreement": "They agree on its sign, and span 0.32 eV (43% of ωB97M-V's).", "of_which_eV": {"zero-point": 0.02, "spin–orbit": 0.01}}, "anion's_vertical_detachment_energy": {"eV": {"ωB97M-V": 0.75, "PBE0-D3(BJ)": 0.51, "r²SCAN-D4": 0.49, "B2GP-PLYP-D3(BJ)": 0.64, "CCSD(T)": 0.81}, "agreement": "They agree on its sign, and span 0.32 eV (43% of ωB97M-V's).", "of_which_eV": {"spin–orbit": 0.01}}, "the_ion's_relaxation_from_the_neutral's_structure_in_ωB97M-V_eV": -0.03, "the_extra_electron's_orbital_in_the_relaxed_anion_in_ωB97M-V": {"percent_on": {"Mo 5s": 86, "beyond the free atoms' filled and partly filled shells": 10}, "rms_radius_Å": 2.8, "without_that_electron_it_is_a": "sextet"}}, "breaking": {"a_threshold_is": "The least energy that an electron has to bring, for two parts at rest in their lowest forms. An ion can appear later than that, since no barrier or rate of breaking is calculated, and attachment happens only at the molecule's resonances, which aren't calculated either. A negative threshold means that the step gives out energy. To break a bond into neutrals or an ion pair, an electron usually has to excite the molecule first, which can take several eV more than the energy given. Only the breaks that are listed were calculated, and another, such as one within a ligand or the loss of H2 or HX, may need less.", "breaks": [{"parts": [{"species": "Mo", "name": "molybdenum atom", "spins": {"Mo": "septet", "Mo⁺": "sextet", "Mo⁻": "sextet"}, "in_ωB97M-V_eV": {"adiabatic ionisation energy": 6.91, "adiabatic electron affinity": 0.62}}, {"species": "OCH3", "name": "methoxy radical", "spins": {"OCH3": "doublet", "OCH3⁺": "singlet", "OCH3⁻": "singlet"}, "in_ωB97M-V_eV": {"adiabatic ionisation energy, to OCH3⁺ (rearranged)": 7.17, "adiabatic electron affinity": 1.46}, "notes": ["OCH3⁺ has 1 stretched or broken C–H bond (1.89 Å) and 1 new O–H contact at a bonding distance (0.98 Å).", "In the search's def2-SVP, the lowest form with the neutral's bonds is a triplet 3.5 eV higher, which may not be a minimum."]}], "thresholds": [{"bond dissociation energy at 0 K": "Mo(OMe) → Mo + OCH3", "eV": {"ωB97M-V": 3.01, "PBE0-D3(BJ)": 2.87, "r²SCAN-D4": 2.92, "B2GP-PLYP-D3(BJ)": 3.14, "CCSD(T)": 3.06}, "agreement": "They agree on its sign, and span 0.27 eV (9% of ωB97M-V's).", "of_which_eV": {"zero-point": -0.11, "spin–orbit": 0.01}}, {"dissociative ionisation": "e⁻ + Mo(OMe) → Mo⁺ + OCH3 + 2 e⁻", "eV": {"ωB97M-V": 9.93, "PBE0-D3(BJ)": 10.07, "r²SCAN-D4": 10.4, "B2GP-PLYP-D3(BJ)": 10.11, "CCSD(T)": 10.15}, "agreement": "They agree on its sign, and span 0.47 eV (5% of ωB97M-V's).", "of_which_eV": {"zero-point": -0.11, "spin–orbit": 0.01}, "dissociation_energy_of_Mo(OMe)⁺_into_these_in_ωB97M-V_eV": 2.82}, {"dissociative ionisation": "e⁻ + Mo(OMe) → Mo + OCH3⁺ (rearranged) + 2 e⁻", "eV": {"ωB97M-V": 10.19, "PBE0-D3(BJ)": 10.24, "r²SCAN-D4": 10.36, "B2GP-PLYP-D3(BJ)": 10.31, "CCSD(T)": 10.21}, "agreement": "They agree on its sign, and span 0.17 eV (2% of ωB97M-V's).", "of_which_eV": {"zero-point": 0.0, "spin–orbit": 0.01}, "dissociation_energy_of_Mo(OMe)⁺_into_these_in_ωB97M-V_eV": 3.08}, {"dissociative attachment": "e⁻ + Mo(OMe) → Mo⁻ + OCH3", "eV": {"ωB97M-V": 2.39, "PBE0-D3(BJ)": 2.53, "r²SCAN-D4": 2.6, "B2GP-PLYP-D3(BJ)": 2.57, "CCSD(T)": 2.36}, "agreement": "They agree on its sign, and span 0.24 eV (10% of ωB97M-V's).", "of_which_eV": {"zero-point": -0.11, "spin–orbit": 0.0}, "dissociation_energy_of_Mo(OMe)⁻_into_these_in_ωB97M-V_eV": 3.13}, {"dissociative attachment": "e⁻ + Mo(OMe) → Mo + OCH3⁻", "eV": {"ωB97M-V": 1.55, "PBE0-D3(BJ)": 1.5, "r²SCAN-D4": 1.53, "B2GP-PLYP-D3(BJ)": 1.64, "CCSD(T)": 1.52}, "agreement": "They agree on its sign, and span 0.14 eV (9% of ωB97M-V's).", "of_which_eV": {"zero-point": -0.14, "spin–orbit": 0.01}, "dissociation_energy_of_Mo(OMe)⁻_into_these_in_ωB97M-V_eV": 2.29}, {"ion pair": "e⁻ + Mo(OMe) → Mo⁺ + OCH3⁻ + e⁻", "eV": {"ωB97M-V": 8.46, "PBE0-D3(BJ)": 8.69, "r²SCAN-D4": 9.01, "B2GP-PLYP-D3(BJ)": 8.61, "CCSD(T)": 8.61}, "agreement": "They agree on its sign, and span 0.55 eV (7% of ωB97M-V's).", "of_which_eV": {"zero-point": -0.14, "spin–orbit": 0.01}}]}], "notes": ["In ωB97M-V the lowest dissociative ionisation here is e⁻ + Mo(OMe) → Mo⁺ + OCH3 + 2 e⁻, at 9.93 eV. Another is lower in r²SCAN-D4.", "In ωB97M-V the lowest dissociative attachment here is e⁻ + Mo(OMe) → Mo + OCH3⁻, at 1.55 eV. It's the lowest in the other methods too."]}, "structures": [{"species": "Mo(OMe)", "spin": "sextet", "⟨S²⟩_in_ωB97M-V": 8.76, "spins_relaxed": ["doublet", "quartet", "sextet"], "starts_relaxed": {"by the learned potential": 58, "by DFT": 15}, "in_ωB97X-D3(BJ)": {"parts": [{"part": "Mo", "count": 1, "Hirshfeld_charge_e": 0.28, "Hirshfeld_spin": 4.82}, {"part": "OMe", "count": 1, "distances_Å": {"Mo–O": 1.914}, "Hirshfeld_charge_e": -0.28, "Hirshfeld_spin": 0.18}], "zero_point_energy_eV": 1.111, "harmonic_wavenumbers_cm⁻¹": "66 161 573 1119 1175 1192 1483 1503 1505 3001 3056 3085", "atoms_Å": "Mo 0.000 0.000 0.000; C 1.011 2.233 -1.709; O 0.162 1.124 -1.541; H 0.810 3.020 -0.970; H 0.845 2.657 -2.705; H 2.071 1.954 -1.635"}}, {"species": "Mo(OMe)⁺", "spin": "quintet", "⟨S²⟩_in_ωB97M-V": 6.03, "spins_relaxed": ["singlet", "triplet", "quintet", "septet"], "starts_relaxed": {"by the learned potential": 46, "by DFT": 9}, "in_ωB97X-D3(BJ)": {"parts": [{"part": "Mo", "count": 1, "Hirshfeld_charge_e": 0.95, "Hirshfeld_spin": 3.93}, {"part": "OMe", "count": 1, "distances_Å": {"Mo–O": 1.796}, "Hirshfeld_charge_e": 0.05, "Hirshfeld_spin": 0.07}], "zero_point_energy_eV": 1.111, "harmonic_wavenumbers_cm⁻¹": "63 143 602 993 1090 1173 1460 1468 1490 3080 3181 3184", "atoms_Å": "Mo 0.000 0.000 0.000; C 1.808 2.221 -1.092; O 1.219 1.311 -0.145; H 2.887 2.068 -1.050; H 1.429 2.034 -2.097; H 1.563 3.231 -0.763"}}, {"species": "Mo(OMe)⁻", "spin": "quintet", "⟨S²⟩_in_ωB97M-V": 6.19, "spins_relaxed": ["singlet", "triplet", "quintet", "septet"], "electronic_energies_of_other_low_spins_over_this_one_eV": {"septet": {"ωB97M-V": 0.31, "PBE0-D3(BJ)": 0.06, "r²SCAN-D4": 0.03, "B2GP-PLYP-D3(BJ)": 0.28}}, "starts_relaxed": {"by the learned potential": 36, "by DFT": 8}, "in_ωB97X-D3(BJ)": {"parts": [{"part": "Mo", "count": 1, "Hirshfeld_charge_e": -0.55, "Hirshfeld_spin": 3.87}, {"part": "OMe", "count": 1, "distances_Å": {"Mo–O": 1.971}, "Hirshfeld_charge_e": -0.45, "Hirshfeld_spin": 0.14}], "zero_point_energy_eV": 1.091, "harmonic_wavenumbers_cm⁻¹": "58 172 502 1125 1171 1191 1470 1490 1503 2945 2983 2988", "atoms_Å": "Mo 0.000 0.000 0.000; C -1.245 2.717 -0.067; O -0.740 1.644 -0.797; H -0.483 3.193 0.573; H -2.083 2.429 0.590; H -1.622 3.491 -0.756"}}], "notes_on_the_results": {"doubts": ["In r²SCAN-D4, Mo(OMe)⁺ at the neutral's structure slid away from the electronic state that it started in."]}, "run_times": ["search over shapes, conformers and spins, with the learned potential OrbMol-v2 (6 atoms): 32 s on 4 vCPUs (AMD EPYC).", "ωB97X-D3(BJ) relaxations of a neutral species, with its vibrations, and its single points in four functionals and with spin–orbit coupling, and its ions at that structure, its Hartree–Fock orbitals and its dipole in small fields, in PySCF, 3 runs (1 to 6 atoms): 51 to 771 s each on 4 vCPUs (AMD EPYC).", "CCSD(T) in a quadruple-zeta basis, in PySCF, 6 runs (6 atoms): 198 to 505 s each on 8 vCPUs (AMD EPYC, Intel Xeon).", "search over the ions' shapes, conformers and spins, with the learned potential OrbMol-v2, 2 runs (5 to 6 atoms): 34 to 36 s each on 4 vCPUs (AMD EPYC).", "ωB97X-D3(BJ) relaxations of a cation, with its vibrations, and its single points in four functionals and with spin–orbit coupling, in PySCF, 3 runs (1 to 6 atoms): 43 to 461 s each on 4 vCPUs (AMD EPYC, Intel Xeon).", "ωB97X-D3(BJ) relaxations of an anion, with its vibrations, and its single points in four functionals and with spin–orbit coupling, in PySCF, 3 runs (1 to 6 atoms): 40 to 464 s each on 4 vCPUs (AMD EPYC, Intel Xeon).", "CCSD(T) in a quadruple-zeta basis, in PySCF, 6 runs (1 to 5 atoms): 11 to 31 s each on 4 vCPUs (AMD EPYC)."]}